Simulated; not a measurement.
{"formula": "Ni5Pt6Ge", "space_group": "Immm", "property": "orbital make-up of the electronic states", "method": {"name": "r²SCAN, with Löwdin's projections of the states", "program": "our DFT code", "known_error": "In our tests on 61 crystals, our DFT code and VASP agreed within 0.05 eV on a centre and 1 point on a share nine times in ten, but another choice of orbitals often changes a share by 10 to 60% of itself, and typically moves a centre by 0.1 eV, or by 0.3 for an early metal's d and 0.7 for a metal's p."}, "notes": ["Our DFT code projects the states on free atoms' orbitals, made orthogonal by Löwdin's method, and our own script averages over energy, so counts and shares are approximate.", "A shell's centre is the mean energy of the middle 80% of its filled states, over all its element's atoms, and its marks are the means around their 10% and 90% points. Its count includes its share of the bonds, so a formally empty shell has one too.", "Energies are from the Fermi level, and states are counted down to −12 eV, or −17 for Ge 4s and Ge 4p. A shell may have gaps between its marks, so its centre is a mean and needn't be a level. Weight in a distant band can pull a mark far out, and the centre too.", "Densities of states are of both spins, and are converged to about 5%, except beside narrow peaks and in dips. Those at the Fermi level are averaged over about 0.1 eV, so beside a steep edge they take in its tail.", "The rest of the states lies in shells that aren't named, such as most elements' outer s, or in no orbital, as between the atoms. Most metals' empty p shells aren't projected on, so their neighbours' counts and shares take in part of that weight.", "These states are calculated without spin–orbit coupling, which would split Pt 5d.", "The remaining notes are on the crystal's structure and ground state.", "r²SCAN can give a metal moments that are too large, or that the real one lacks, and can choose the wrong order."], "values": {"filled_shells": {"Ni 3d": {"electrons_per_atom": 8.7, "centre_eV": -1.99, "lower_mark_eV": -4.4, "upper_mark_eV": -0.5}, "Pt 5d": {"electrons_per_atom": 9.0, "centre_eV": -3.8, "lower_mark_eV": -6.1, "upper_mark_eV": -1.2}, "Ge 4s": {"electrons_per_atom": 1.5, "centre_eV": -9.78, "lower_mark_eV": -11.7, "upper_mark_eV": -2.1}, "Ge 4p": {"electrons_per_atom": 2.9, "centre_eV": -5.33, "lower_mark_eV": -7.9, "upper_mark_eV": -1.5}}, "states_at_the_fermi_level_per_eV_per_atom": 0.92, "mean_states_per_eV_per_atom_in_ranges_from_the_fermi_level": {"−1.5 to 0 eV": 1.47, "−0.3 to 0 eV": 1.03, "0 to 0.3 eV": 0.84, "0 to 1.5 eV": 0.53}, "shares_at_the_fermi_level_percent": {"Ni 3d": 60, "Pt 5d": 28, "Ge 4p": 2, "Ge 4s": 1, "the rest": 8}, "states_at_the_fermi_level_per_eV_per_atom_of_its_element": {"Ni 3d": 1.33, "Pt 5d": 0.52, "Ge 4s": 0.097, "Ge 4p": 0.22}}, "structure": {"cell": {"a": 3.896, "b": 7.084, "c": 11.635}, "sites": [["Ni", "2a", 0, 0, 0], ["Ni", "4i", 0, 0, 0.327], ["Ni", "4j", 0.5, 0, 0.1646], ["Pt", "4h", 0, 0.2497, 0.5], ["Pt", "8l", 0, 0.252, 0.1674], ["Ge", "2d", 0.5, 0, 0.5]], "relaxed_in": "r²SCAN", "starting_structure": "a calculated one from the Alexandria database"}, "ground_state": {"method": "r²SCAN", "program": "our DFT code", "energy_above_hull_meV_per_atom": 24, "magnetic_order": "ferromagnetic"}, "notes_on_the_results": {"notes": ["Within 1.5 eV of the Fermi level the density of states, per eV and atom and averaged over about 0.1 eV, is highest (2.05) at −1.30 eV. Within 1.5 eV of the Fermi level it is lowest (0.27) at +1.25 eV."]}, "run_times": {"this_property": ["Our DFT code, r²SCAN single point with density of states (12 atoms, 10×10×10 k-mesh, 19×19×19 k-mesh for the density of states, spin-polarised): 9.8 min on 16 vCPUs (AMD EPYC)."]}}